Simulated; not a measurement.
{"title": "A matched pair for the selective deposition of Ru: Ru(EtCp)₂, with SiMe₃(NMe₂) as the inhibitor, on Ru(0001) and on nitrided HfO₂", "precursor": "Ru(EtCp)₂ [bis(ethylcyclopentadienyl)ruthenium]", "inhibitor": "SiMe₃(NMe₂) [(dimethylamino)trimethylsilane]", "co-reactant": "H₂ [hydrogen]", "series": ["Selective deposition: Ru(EtCp)₂ [bis(ethylcyclopentadienyl)ruthenium], after SiMe₃(NMe₂) [(dimethylamino)trimethylsilane], on two surfaces. The first is bare Ru(0001), and the second is each member in turn"], "method": "Plane-wave PAW DFT, on periodic slabs. Learned potentials quenched any glass and proposed the poses and paths, and r²SCAN+rVV10 refined the lowest, so it gives the structures, bond lengths and charges. The other functionals' energies are single points on those structures, with hybrids only where the slab has a gap. A lower pose or path may exist, and only a few sorts of first reaction were searched. On a layer those were up to three sorts at what is left of the surface, and one attack on the inhibitor.", "known_errors": "Such calculations failed our test of whether they predict a measured selectivity. A kinetic rule, which we fixed beforehand, turned their energies into a call of growth on one surface, on the other, or with no selectivity. It was right for 22 of 50 published cases (44%), where always saying “no selectivity” is right for 25. Of the 25 selective cases it got 6 and had 3 backwards, and it called 9 of the other 25 selective. Where all the functionals agreed it was right for 19 of 38. On 24 further cases it got 11, as does that same guess. This tests the slabs, the energies and that rule together, and says nothing of any one energy's accuracy. The simpler comparisons of rates that are given here weren't tested themselves, and neither they nor the methods' agreement should be read as a forecast of whether or where a film grows. Each surface is one small, ideal patch, which is taken to stay as it is. A rate is that of the most reactive site that was found, however scarce, so a face with few such sites can seem as reactive as one with many. Steps, grain boundaries, dirt, later reactions, the precursor's decomposition in the gas and the growth of nuclei are left out, so a ratio of first steps' rates isn't a film's selectivity. This method's transition states missed our check against measurements: r²SCAN+rVV10 put 18 of 19, mostly of small molecules on silicon and metals, lower against the gas than experiments do, and was off by 0.38 eV on average (76% of their mean size, or 3.7 decades in a rate at 250 °C), and rev-vdW-DF2 by 0.30 eV (59%). A second check judged r²SCAN+rVV10's mean errors by pass marks that we fixed beforehand. Its measurements are mostly of small molecules, and its desorptions mostly of weakly bound ones, near 200 K. The 55 free-energy barriers to desorption from metals were 22% off, mostly too high, which passes, but is no better than guessing one value for all (rev-vdW-DF2 was 30% off, mostly too low, and misses). Without Au and Ag r²SCAN+rVV10's error is 32%, which would miss. The 31 on bare oxides and graphite were 18% off, which passes (rev-vdW-DF2 was 29% off, and misses). The 20 prefactors of desorption were 1.5 decades off, mostly too high, which only just passes, but is no better than guessing one value for all. The 16 free-energy barriers to a first reaction on metals were 26% off, mostly too low, which misses (rev-vdW-DF2 was 26% off, mostly too low, and misses). The 14 free-energy barriers to a layer's decomposition on metals were 51% off, mostly too high, which misses, and is no better than guessing one value for all (rev-vdW-DF2 was 50% off, and misses). The worst was four times too high, in a perfect layer that left its fragments no free site, and 3 more layers gave no value. The 10 chances that a precursor reacts at a collision were 4.2 decades off, too high in 8, which misses, and is no better than guessing one value for all (rev-vdW-DF2 was 4.0 decades off, too high in 8, and misses). About half of those references are our estimates from the dose that saturates a face, whereas the calculation is for its best site. The 12 chances that H₂ or CH₄ reacts at a collision with a metal were 1.6 decades off, too high in 12, which passes (rev-vdW-DF2 was 1.0 decades off, too high in 10, and passes). The 43 full layers' densities were 27% off, which misses. On metals the outcome was right for 42 of 43 molecules that react on heating, and 18 of 27 that leave whole, which misses. Another 5 of its slowest cases hadn't ended. No rate was checked for a precursor of Mo, Ru or Hf, on a native oxide, or for any precursor on a layer. The nitrided HfO₂ slab isn't in its lowest form. The values here count from the slab as it was prepared, unless they say otherwise. We didn't test whether a state has taken a lower form.", "definitions": "Energies are electronic ones, in eV, with no zero-point term. A binding energy, a top and a reaction energy count from the surface and the molecule apart, and are negative where they lie lower. A reaction's top is its highest saddle, or what stands in for one, and its products may lie higher still. Its barrier is that top above the whole molecule's bound state, as it's given. No barrier was searched between that state and the gas or a path's start, so the desorption barrier is taken as the binding's size. A reaction's values are those of the site where its path was followed, and its product may lie lower at another. A table of the fastest reaction's rates takes each method's own fastest at each temperature. But on a layer each reaction's way in from the gas was followed too, and gives the top where it's the harder step. A layer's loss counts from the intact layer, with any co-reactant apart. It's that of one of the better-held molecules, so a weaker one may go sooner, and the last ones later. A method that has no value for it is given r²SCAN+rVV10's in the fates. Those and the uptakes are a freshly dosed layer's, before any co-reactant. A star marks what is bound to the surface, and ·H a molecule or ligand that has taken up a hydrogen.", "rates": {"about": "Rates are by transition-state theory, from each named method's energies on r²SCAN+rVV10's structures, with a value for each temperature. The spread is the range of the methods' logarithms. rev-vdW-DF2 and optB88-vdW are close kin, so their agreement shows little. Gases are ideal, with their translation, rigid rotation, symmetry number and spin. Calculated vibrations are r²SCAN+rVV10's harmonic ones, of the whole molecule and of the surface's light atoms that it engages. A small imaginary one counts as real, and any under 50 cm⁻¹ is raised to that. Estimated vibrations come from a rule of ours, which turns a gas's rigid motions into soft vibrations and is fitted to calculated ones, so their prefactors are only typical ones. On 919 calculated states, most of them outside that fit, it misses the free energy's thermal part by 12% on average (about 13-fold in a rate at 280 °C), and by far more with bulky ligands, so it's shifted to match a like calculated state where there is one. For a bulky precursor that is bonded or reacting on an insulator's layer, that shift instead comes from fits of ours to how tightly its structure is held, made on about 4,000 calculated states. With each face left out in turn, they miss those states' thermal part by 5% on average (about threefold in a rate at 250 °C). They're less sure in the most crowded states, and at a top that is no saddle. On a conductor's layer the same fits are used, and are less sure, since they were made on insulators. They're corrected there by half of their mean miss on the clean face, for that precursor or else for others. Every site is taken to cover 0.2 nm², to match the calculated one, to ignore its neighbours and to trap each molecule that strikes it while it's empty. Desorption follows from that by detailed balance. “At once” marks a constant over kT/h, about 10¹³ s⁻¹, where this theory fails and no spread is given. A reaction's rate is how fast an unreacted site is converted for good, if that were its only reaction. A product can fall back until its by-product leaves, or until a further step uses it up, which is assumed to take a second. Only the time that a site spends unreacted is counted, so a rate can exceed that step's. A layer's group that leaves as a molecule counts as lost only once it's in the gas. An H atom that splits off an arriving molecule on a metal is assumed not to return. The rate includes the wait for a molecule, so it can't exceed the collisions, and methods that all reach that limit may still differ on the barrier. Tunnelling, other conformers and a weakly bound molecule's free gliding are left out, so the spread isn't the whole error. These are single steps on an ideal face, and not rates of growth.", "celsius": [150, 250, 350], "pressures_Pa": {"precursor": 10, "inhibitor": 100, "co-reactant": 100}}, "surfaces": {"Ru(0001)": {"is": "bare Ru(0001)", "work_function_eV": {"r²SCAN+rVV10": 5.15}}, "nitrided HfO₂": {"is": "aminated monoclinic HfO₂(001), with 3.8 bridging NH₂ and 3.8 bridging OH per nm²", "slab's_band_edges_from_the_vacuum_eV": {"r²SCAN+rVV10": {"highest_filled": -6.02, "lowest_empty": -1.75}, "HSE06-D3(BJ)": {"highest_filled": -6.7, "lowest_empty": -1.33}}}}, "precursor_on_the_clean_surfaces": {"Ru(0001)": {"cell": "1.01 nm², 64 atoms before the gas, 3×3 k-points and 510 eV", "doubts": ["Some of these results are doubtful; see the notes after them."], "whole_molecule": {"held_by": "3 bonds between its Ru and the face's Ru and 5 bonds between its C and the face's Ru", "shortest_distances_Å": {"its Ru to the face's Ru": 2.56, "its C to the face's Ru": 2.14}, "its_most_stretched_bond": "Ru–C, by 114%", "bader_charge_of_the_bound_molecule_e": -0.38, "binding_energy_eV": {"r²SCAN+rVV10": -3.15, "rev-vdW-DF2": -2.7, "optB88-vdW": -2.62, "spread": "0.53 eV (17%)"}, "vibrations": "calculated", "desorption": {"log10_prefactor_per_second_at_250_C": 18.1, "log10_rate_constant_per_second": {"r²SCAN+rVV10": [-20.3, -13.0, -8.0], "rev-vdW-DF2": [-15.0, -8.6, -4.3], "optB88-vdW": [-14.0, -7.9, -3.7], "spread": [6.3, 5.1, 4.3]}}}, "fastest_reaction_by_r²SCAN+rVV10_at_250_C": {"equation": "Ru(EtCp)₂ → C₁₄H₁₇Ru* + H*, by C–H scission", "doubts": ["Its top is the highest structure on the lowest way through all that DFT's search calculated, and may be no true saddle.", "Some of these results are doubtful; see the notes after them."], "sort": "scission of one of its C–H bonds", "lengths_at_its_top_Å": {"C–H, parting": 1.44}, "bader_charge_of_the_gas's_atoms_at_its_end_e": -0.59, "barrier_eV": {"r²SCAN+rVV10": 0.21, "rev-vdW-DF2": 0.18, "optB88-vdW": 0.22, "spread": "0.04 eV (19%)"}, "reaction_energy_eV": {"r²SCAN+rVV10": -3.94, "rev-vdW-DF2": -3.44, "optB88-vdW": -3.31, "spread": "0.63 eV (16%)"}, "vibrations": "calculated", "log10_prefactor_per_second_at_250_C": 13.0, "notes_on_the_results": {"doubts": ["An approximate top stands in for its transition state, so its rate is rough.", "On its path the molecule comes near its periodic image, so the values include that contact."]}}, "log10_rate_of_the_fastest_reaction_per_site_per_second": {"r²SCAN+rVV10": [4.2, 4.1, 4.1], "rev-vdW-DF2": [4.2, 4.1, 4.1], "optB88-vdW": [4.2, 4.1, 4.1], "spread": [0.0, 0.0, 0.0]}, "other_reactions": [{"equation": "Ru(EtCp)₂ → Ru(EtCp)* + EtCp*", "no_result": "DFT followed it, but its top, its product or its rate was unsound, so its values are left out. As calculated it wasn't clearly faster than those that are given, though it might be."}], "notes_on_the_results": {"doubts": ["The bound molecule comes within 2.3 Å of its periodic image, so its energy includes that contact.", "The bound molecule has a bond far longer than in the gas (Ru–C, by 114%), so it's only loosely called whole. Its binding, and the barriers that count from it, are those of a molecule that has already opened or partly come apart."]}}, "nitrided HfO₂": {"cell": "1.06 nm², 128 atoms before the gas, 1×1 k-points and 540 eV", "doubts": ["Some of these results are doubtful; see the notes after them."], "whole_molecule": {"held_by": "no bond or hydrogen bond, going by distances", "shortest_distances_Å": {"its H to the face's O": 2.24}, "bader_charge_of_the_bound_molecule_e": 0.0, "binding_energy_eV": {"r²SCAN+rVV10": -0.99, "rev-vdW-DF2": -0.81, "optB88-vdW": -1.12, "HSE06-D3(BJ)": -1.2, "ωB97M-V": -1.11, "spread": "0.39 eV (39%)"}, "vibrations": "calculated", "desorption": {"log10_prefactor_per_second_at_250_C": 17.9, "log10_rate_constant_per_second": {"r²SCAN+rVV10": [7.3, 9.4, 10.7], "rev-vdW-DF2": [9.4, 11.1, 12.1], "optB88-vdW": [5.8, 8.1, 9.7], "HSE06-D3(BJ)": [4.8, 7.4, 9.0], "ωB97M-V": [5.9, 8.2, 9.8], "spread": [4.6, 3.7, 3.1]}}}, "fastest_reaction_by_r²SCAN+rVV10_at_250_C": {"equation": "O–H* + Ru(EtCp)₂ → O–Ru(EtCp)* + EtCpH", "doubts": ["Some of these results are doubtful; see the notes after them."], "sort": "exchange of its EtCp with the face's O–H", "lengths_at_its_top_Å": {"O–H, parting": 1.18, "H–C, forming": 1.47, "Ru–O, forming": 2.22}, "barrier_eV": {"r²SCAN+rVV10": 2.33, "rev-vdW-DF2": 2.34, "optB88-vdW": 2.25, "HSE06-D3(BJ)": 2.56, "ωB97M-V": 2.67, "spread": "0.42 eV (18%)"}, "reaction_energy_with_the_by_product_in_the_gas_eV": {"r²SCAN+rVV10": 1.53, "rev-vdW-DF2": 1.51, "optB88-vdW": 1.25, "HSE06-D3(BJ)": 1.44, "ωB97M-V": 1.56, "spread": "0.31 eV (20%)"}, "desorption_barrier_of_the_by_product_eV": {"r²SCAN+rVV10": 0.97, "rev-vdW-DF2": 0.8, "optB88-vdW": 0.99, "HSE06-D3(BJ)": 0.83, "ωB97M-V": 0.89, "spread": "0.19 eV (20%)"}, "vibrations": "calculated", "log10_prefactor_per_second_at_250_C": 13.2, "notes_on_the_results": {"doubts": ["A stretch of its way has no located saddle, and a higher one may lie there.", "On its path the molecule comes near its periodic image, so the values include that contact."]}}, "log10_rate_of_the_fastest_reaction_per_site_per_second": {"r²SCAN+rVV10": [-16.4, -13.4, -11.4], "rev-vdW-DF2": [-18.6, -15.2, -12.9], "optB88-vdW": [-13.8, -11.3, -9.6], "HSE06-D3(BJ)": [-16.8, -13.7, -11.6], "ωB97M-V": [-19.1, -15.6, -13.2], "spread": [5.3, 4.3, 3.6]}, "other_reactions": [{"equation": "N–H* + Ru(EtCp)₂ → N–Ru(EtCp)* + EtCpH", "r²SCAN+rVV10": {"reaction_energy_with_the_by_product_in_the_gas_eV": 1.72}}, {"equation": "Ru(EtCp)₂ → Ru(EtCp)* + EtCp*", "doubts": ["Some of these results are doubtful; see the notes after them."], "r²SCAN+rVV10": {"reaction_energy_eV": 1.92}, "notes_on_the_results": {"doubts": ["At 250 °C its product mostly falls back.", "On its path the molecule comes near its periodic image, so the values include that contact.", "A path with a saddle 1.37 eV lower was passed over, for its poorer product or its other stages.", "Its reaction energy is that of a lower form of the product, to which no way was calculated."]}}], "notes_on_the_results": {"doubts": ["The bound molecule comes within 2.9 Å of its periodic image, so its energy includes that contact."]}}}, "inhibitor_on_the_clean_surfaces": {"Ru(0001)": {"cell": "1.01 nm², 64 atoms before the gas, 3×3 k-points and 510 eV", "whole_molecule": {"held_by": "1 bond between its N and the face's Ru", "shortest_distances_Å": {"its N to the face's Ru": 2.35}, "its_most_stretched_bond": "Si–N, by 5%", "bader_charge_of_the_bound_molecule_e": 0.03, "binding_energy_eV": {"r²SCAN+rVV10": -1.45, "rev-vdW-DF2": -1.1, "optB88-vdW": -1.15, "spread": "0.35 eV (24%)"}, "vibrations": "calculated", "desorption": {"log10_prefactor_per_second_at_250_C": 18.7, "log10_rate_constant_per_second": {"r²SCAN+rVV10": [1.7, 5.0, 7.2], "rev-vdW-DF2": [5.9, 8.4, 10.0], "optB88-vdW": [5.3, 7.9, 9.6], "spread": [4.2, 3.4, 2.8]}}}, "fastest_reaction_by_r²SCAN+rVV10_at_250_C": {"equation": "SiMe₃(NMe₂) → C₅H₁₄NSi* + H*, by C–H scission", "doubts": ["Some of these results are doubtful; see the notes after them."], "sort": "scission of one of its C–H bonds", "lengths_at_its_top_Å": {"C–H, parting": 1.45}, "bader_charge_of_the_gas's_atoms_at_its_end_e": -0.6, "barrier_eV": {"r²SCAN+rVV10": 0.3, "rev-vdW-DF2": 0.34, "optB88-vdW": 0.47, "spread": "0.17 eV (57%)"}, "top_eV": {"r²SCAN+rVV10": -1.16, "rev-vdW-DF2": -0.77, "optB88-vdW": -0.69, "spread": "0.47 eV (41%)"}, "reaction_energy_eV": {"r²SCAN+rVV10": -2.25, "rev-vdW-DF2": -1.81, "optB88-vdW": -1.68, "spread": "0.57 eV (25%)"}, "vibrations": "calculated", "log10_prefactor_per_second_at_250_C": 12.0, "notes_on_the_results": {"doubts": ["Its reaction energy is that of a lower form of the product, to which no way was calculated."]}}, "log10_rate_of_the_fastest_reaction_per_site_per_second": {"r²SCAN+rVV10": [5.4, 5.3, 5.3], "rev-vdW-DF2": [5.4, 5.3, 5.1], "optB88-vdW": [5.4, 5.2, 4.7], "spread": [0.0, 0.1, 0.6]}, "other_reactions": [{"equation": "SiMe₃(NMe₂) → SiMe₃* + NMe₂*", "doubts": ["Some of these results are doubtful; see the notes after them."], "r²SCAN+rVV10": {"reaction_energy_eV": -2.14}, "notes_on_the_results": {"doubts": ["No path was found.", "On its path the molecule comes near its periodic image, so the values include that contact.", "Its reaction energy is that of a lower form of the product, to which no way was calculated."]}}]}, "nitrided HfO₂": {"cell": "1.06 nm², 128 atoms before the gas, 1×1 k-points and 540 eV", "whole_molecule": {"held_by": "1 hydrogen bond between its N and the face's H", "shortest_distances_Å": {"its N to the face's H": 2.1}, "bader_charge_of_the_bound_molecule_e": 0.02, "binding_energy_eV": {"r²SCAN+rVV10": -0.72, "rev-vdW-DF2": -0.6, "optB88-vdW": -0.81, "HSE06-D3(BJ)": -0.86, "ωB97M-V": -0.77, "spread": "0.26 eV (36%)"}, "vibrations": "calculated", "desorption": {"log10_prefactor_per_second_at_250_C": 17.4, "log10_rate_constant_per_second": {"r²SCAN+rVV10": [10.1, 11.5, 12.5], "rev-vdW-DF2": [11.5, 12.7, "at once"], "optB88-vdW": [9.0, 10.6, 11.7], "HSE06-D3(BJ)": [8.5, 10.2, 11.3], "ωB97M-V": [9.5, 11.0, 12.0], "spread": [3.0, 2.5, null]}}}, "fastest_reaction_by_r²SCAN+rVV10_at_250_C": {"equation": "O–H* + SiMe₃(NMe₂) → O–SiMe₃* + HNMe₂", "doubts": ["Its top is the highest structure on the lowest way through all that DFT's search calculated, and may be no true saddle.", "Some of these results are doubtful; see the notes after them."], "sort": "exchange of its NMe₂ with the face's O–H", "lengths_at_its_top_Å": {"O–H, parting": 1.65, "H–N, forming": 1.07, "Si–O, forming": 2.31}, "barrier_eV": {"r²SCAN+rVV10": 1.15, "rev-vdW-DF2": 1.19, "optB88-vdW": 1.17, "HSE06-D3(BJ)": 1.31, "ωB97M-V": 1.12, "spread": "0.19 eV (17%)"}, "top_eV": {"r²SCAN+rVV10": 0.43, "rev-vdW-DF2": 0.59, "optB88-vdW": 0.35, "HSE06-D3(BJ)": 0.45, "ωB97M-V": 0.35, "spread": "0.24 eV (56%)"}, "reaction_energy_with_the_by_product_in_the_gas_eV": {"r²SCAN+rVV10": -0.18, "rev-vdW-DF2": -0.06, "optB88-vdW": -0.22, "HSE06-D3(BJ)": -0.29, "ωB97M-V": -0.26, "spread": "0.23 eV (128%)"}, "desorption_barrier_of_the_by_product_eV": {"r²SCAN+rVV10": 0.37, "rev-vdW-DF2": 0.3, "optB88-vdW": 0.42, "HSE06-D3(BJ)": 0.39, "ωB97M-V": 0.38, "spread": "0.12 eV (32%)"}, "vibrations": "calculated", "log10_prefactor_per_second_at_250_C": 9.5, "notes_on_the_results": {"doubts": ["An approximate top stands in for its transition state, so its rate is rough."]}}, "log10_rate_of_the_fastest_reaction_per_site_per_second": {"r²SCAN+rVV10": [-9.6, -8.3, -7.4], "rev-vdW-DF2": [-11.5, -9.8, -8.7], "optB88-vdW": [-8.7, -7.5, -6.8], "HSE06-D3(BJ)": [-9.7, -8.4, -7.5], "ωB97M-V": [-8.6, -7.5, -6.7], "spread": [2.9, 2.3, 2.0]}, "other_reactions": [{"equation": "SiMe₃(NMe₂) → SiMe₃* + NMe₂*", "r²SCAN+rVV10": {"reaction_energy_eV": 0.06}, "notes_on_the_results": {"doubts": ["At 250 °C its product mostly falls back."]}}, {"equation": "N–H* + SiMe₃(NMe₂) → N–SiMe₃* + HNMe₂", "r²SCAN+rVV10": {"top_eV": 0.82, "reaction_energy_with_the_by_product_in_the_gas_eV": -0.28}, "notes_on_the_results": {"doubts": ["A path with a saddle 0.75 eV lower was passed over, for its poorer product or its other stages."]}}]}}, "inhibitor_layers": {"Ru(0001)": {"form": "a layer of SiC₅H₁₄N from SiMe₃(NMe₂), held by C–Ru and N–Ru bonds (SiMe₃(NMe₂) → SiC₅H₁₄N* + ½ H₂)", "molecules_in_the_cell": 3, "molecules_per_nm2": 1.9, "height_Å": 5.4, "bonds_to_the_face": {"C–Ru": {"for_each_molecule": 3.0, "mean_Å": 2.33}, "N–Ru": {"for_each_molecule": 1.0, "mean_Å": 2.34}}, "share_of_the_face_hidden_from_above": 0.8, "widest_opening_from_above_Å": 1.8, "widest_opening_with_one_missing_Å": 7.6, "energy_of_adding_the_first_eV": {"r²SCAN+rVV10": -1.65, "rev-vdW-DF2": -1.35, "optB88-vdW": -1.29, "spread": "0.36 eV (22%)"}, "loss_by_heat": {"equation": "C₅H₁₄NSi* → CH₂* + C₄H₁₂NSi*", "doubts": ["Only the scission of one of each molecule's Si–C bonds was searched. Its other bonds may part far sooner.", "Some of these results are doubtful; see the notes after them."], "top_eV": {"r²SCAN+rVV10": 0.25, "rev-vdW-DF2": 0.23, "optB88-vdW": 0.3, "spread": "0.07 eV (28%)"}, "reaction_energy_eV": {"r²SCAN+rVV10": -0.73, "rev-vdW-DF2": -0.68, "optB88-vdW": -0.59, "spread": "0.14 eV (19%)"}, "vibrations": "calculated and estimated", "log10_rate_of_crossing_its_top_per_molecule_per_second": {"r²SCAN+rVV10": [10.1, 10.6, 11.0], "rev-vdW-DF2": [10.3, 10.8, 11.1], "optB88-vdW": [9.4, 10.1, 10.5], "spread": [0.9, 0.7, 0.6]}, "notes_on_the_results": {"doubts": ["By r²SCAN+rVV10 at 250 °C its product mostly falls back, so its rate of crossing is an upper limit on its decomposing by this path.", "Another proposed path, which might be lower, came to nothing in DFT.", "In C₅H₁₄NSi* → CH₂* + C₄H₁₂NSi* nothing was followed to the gas. Its products were reached by no joined path, and may still lie far above their lowest places. So the molecule may decompose nearly as fast as it crosses that top.", "Its reaction energy is that of a lower form of the product, to which no way was calculated."]}}, "loss_by_H₂": {"equation": "C₅H₁₄NSi* + H₂ → SiMe₃(NMe₂) + H*", "doubts": ["Some of these results are doubtful; see the notes after them."], "top_eV": {"r²SCAN+rVV10": -0.13, "rev-vdW-DF2": 0.01, "optB88-vdW": 0.06, "spread": "0.19 eV (146%)"}, "reaction_energy_with_the_by_product_in_the_gas_eV": {"r²SCAN+rVV10": 0.61, "rev-vdW-DF2": 0.45, "optB88-vdW": 0.54, "spread": "0.16 eV (26%)"}, "vibrations": "calculated", "log10_rate_per_molecule_per_second": {"r²SCAN+rVV10": [-1.6, 2.5, 4.5], "rev-vdW-DF2": [1.6, 3.6, 3.9], "optB88-vdW": [2.0, 3.4, 3.5], "spread": [3.6, 1.1, 1.0]}, "notes_on_the_results": {"doubts": ["Its path passes through a minimum at -1.14 eV in r²SCAN+rVV10, and its rate includes the wait there, with another state's vibrations standing in for that minimum's.", "This is of H₂'s binding. The face has rearranged under the bound molecule, in that 2 of its Ru–C and 1 of its Ru–H bonds parted. The binding includes that, and no barrier to it was searched for.", "This is of H₂'s binding. The bound molecule has a bond far longer than in the gas (H–H, by 31%), so it's only loosely called whole.", "The layer is crowded, in that its weakest molecule gains 0.4 eV less than a lone one in r²SCAN+rVV10. Any one molecule's loss can relieve that, so a fast loss may only thin the layer."]}}}, "nitrided HfO₂": {"no_layer": "No layer was built, since by r²SCAN+rVV10 the whole molecule leaves within a second even at 100 °C, and no reaction that was found would leave a lasting product within an hour at 1 kPa and up to 400 °C."}}, "precursor_on_a_full_layer": {"Ru(0001)": {"note": "These take the layer as given, though r²SCAN+rVV10 doesn't show it to stay at 150 or 250 or 350 °C.", "cell": "1.57 nm², with 163 atoms in the slab and its layer, 2×2 k-points and a cutoff of 510 eV", "not_searched": ["The clean face's reaction Ru(EtCp)₂ → Ru(EtCp)* + EtCp* wasn't searched here."], "whole_molecule": {"held_by": "no bond or hydrogen bond, going by distances", "shortest_distances_Å": {"its H to an inhibitor's H": 2.06}, "height_of_its_Ru_above_the_undisturbed_layer's_highest_heavy_atom_Å": 2.9, "bader_charge_of_the_bound_molecule_e": -0.01, "binding_energy_eV": {"r²SCAN+rVV10": -0.63, "rev-vdW-DF2": -0.56, "optB88-vdW": -0.82, "spread": "0.26 eV (41%)"}, "vibrations": "estimated", "desorption": {"log10_rate_constant_per_second": {"r²SCAN+rVV10": [12.0, "at once", "at once"], "rev-vdW-DF2": [12.8, "at once", "at once"], "optB88-vdW": [9.8, 11.4, 12.5], "spread": [3.0, null, null]}}}, "fastest_reaction_by_r²SCAN+rVV10_at_250_C": {"equation": "Ru(EtCp)₂ → C₁₄H₁₇Ru* + H*, by C–H scission", "doubts": ["Some of these results are doubtful; see the notes after them."], "sort": "scission of one of its C–H bonds", "lengths_at_its_top_Å": {"C–H, parting": 1.51}, "barrier_eV": {"r²SCAN+rVV10": 0.75, "rev-vdW-DF2": 0.95, "optB88-vdW": 0.91, "spread": "0.20 eV (27%)"}, "reaction_energy_eV": {"r²SCAN+rVV10": -0.47, "rev-vdW-DF2": -0.14, "optB88-vdW": -0.47, "spread": "0.33 eV (70%)"}, "vibrations": "estimated", "log10_prefactor_per_second_at_250_C": 12.6, "notes_on_the_results": {"doubts": ["By r²SCAN+rVV10 at 250 °C its H could return within a second, so its rate holds only if that H is carried off.", "The search moved inhibitors by up to 2.6 Å across the face, and the energies include that. No barrier to those moves was calculated, so the layer may block more than this shows."]}}, "log10_rate_of_the_fastest_reaction_per_site_per_second": {"r²SCAN+rVV10": [-1.5, -1.6, -1.6], "rev-vdW-DF2": [-4.8, -4.3, -3.8], "optB88-vdW": [-1.3, -1.4, -1.4], "spread": [3.5, 2.9, 2.4]}}}, "precursor_on_a_layer_with_one_molecule_missing": {"Ru(0001)": {"note": "These take the layer as given, though r²SCAN+rVV10 doesn't show it to stay at 150 or 250 or 350 °C.", "cell": "1.57 nm², with 142 atoms in the slab and its layer, 2×2 k-points and a cutoff of 510 eV", "not_searched": ["No further reaction was searched, since in the learned potential the precursor reacts freely with the face itself."], "whole_molecule": {"held_by": "bonding of its Ru to the face's Ru, bonding of its H to the face's Ru and bonding of its C to the face's Ru", "shortest_distances_Å": {"its H to the face's Ru": 1.79, "its Ru to the face's Ru": 2.47}, "height_of_its_Ru_above_the_undisturbed_layer's_highest_heavy_atom_Å": -2.6, "bader_charge_of_the_bound_molecule_e": -0.33, "binding_energy_eV": {"r²SCAN+rVV10": -0.91, "rev-vdW-DF2": -0.58, "optB88-vdW": -0.83, "spread": "0.33 eV (36%)"}, "vibrations": "estimated", "desorption": {"log10_prefactor_per_second_at_250_C": 18.0, "log10_rate_constant_per_second": {"r²SCAN+rVV10": [6.7, 8.9, 10.3], "rev-vdW-DF2": [10.6, 12.0, 13.0], "optB88-vdW": [7.6, 9.6, 10.9], "spread": [3.9, 3.1, 2.7]}}}, "fastest_reaction_by_r²SCAN+rVV10_at_250_C": {"equation": "Ru(EtCp)₂ → C₁₄H₁₇Ru* + H*, by C–H scission", "doubts": ["Some of these results are doubtful; see the notes after them."], "sort": "scission of one of its C–H bonds", "lengths_at_its_top_Å": {"C–H, parting": 1.4}, "barrier_eV": "Its top lies below the bound state that is given.", "top_eV": {"r²SCAN+rVV10": -1.06, "rev-vdW-DF2": -0.71, "optB88-vdW": -0.91, "spread": "0.35 eV (33%)"}, "reaction_energy_eV": {"r²SCAN+rVV10": -1.36, "rev-vdW-DF2": -0.99, "optB88-vdW": -1.31, "spread": "0.37 eV (27%)"}, "vibrations": "estimated", "notes_on_the_results": {"doubts": ["By r²SCAN+rVV10 at 250 °C its H could return within a second, so its rate holds only if that H is carried off.", "Its saddle wasn't followed down to the reactants and the products."]}}, "log10_rate_of_the_fastest_reaction_per_site_per_second": {"r²SCAN+rVV10": [4.2, 4.1, 4.1], "rev-vdW-DF2": [4.2, 4.1, 4.1], "optB88-vdW": [4.2, 4.1, 4.1], "spread": [0.0, 0.0, 0.0]}}}, "comparison": {"about": "These are calculated steps on ideal slabs, and no forecast of whether or where a film grows, even where the methods agree. A rule that we built on such steps called 22 of 50 published cases of selective deposition rightly (44%), where always saying “no selectivity” gets 25. What follows comes from the same states as the rates above. The precursor's uptake is how often an empty site gains it for at least a second. Where the bound molecule stays that long, every collision is assumed to count, less any that a calculated saddle before that state turns back. Otherwise it's the collisions times the chance of its likeliest reaction that leaves its central atom there. It has a range where a product can fall back or carry that atom off, or where the whole molecule, if it ignored its neighbours, would fill most sites but leaves within a second, as the further step that uses that state up takes a second or no time. Where r²SCAN+rVV10 has a by-product leave within that second, its calculated exit is the further step, and gives no range. By our own criterion the inhibitor stays where a lone molecule takes the layer's form within 100 s at 100 Pa, and then can't return to the gas within a second. A form that loses an H to a metal, or an acidic one to a bare metallic nitride's N or a metal's adsorbed O (whose hop to the metal is assumed), stays instead unless it's over 0.2 eV uphill in free energy, with that H adsorbed or gone as H₂ at 0.1 Pa, and always where we lack the H's energy. The layer is then taken to be complete, unless heat removes one of its molecules, or takes one over the top of a scission on a metal (other than a β hydrogen's), within a second, which may only thin it, and the precursor then has no rate. Nor has it where a form that wouldn't last crosses such a top, or loses one of two fragments other than H, sooner than it returns to the gas. Otherwise, where no form stays the surface is taken to be clean, though a few molecules may still break there, and where only another form does, whose layer wasn't calculated, the precursor has no rate. A layer is full by our own cut-off on what a further molecule gains, and a missing molecule's site is as it was before the inhibitor came. Further bonds, cross-links and reactions of a molecule's leftover ligands are left out, and only a few sorts of loss were searched. A form that has given off a by-product is assumed not to return, though on a hydroxylated oxide it might, by taking a neighbouring OH's proton.", "the_inhibitor's_fate": {"Ru(0001)": {"note": "These leave out a possible way of decomposing, which wasn't searched.", "r²SCAN+rVV10": ["thins or decomposes", "thins or decomposes", "thins or decomposes"], "rev-vdW-DF2": ["thins or decomposes", "thins or decomposes", "thins or decomposes"], "optB88-vdW": ["thins or decomposes", "thins or decomposes", "thins or decomposes"]}, "nitrided HfO₂": {"r²SCAN+rVV10": ["reacts too slowly to stay", "reacts too slowly to stay", "reacts too slowly to stay"], "rev-vdW-DF2": ["reacts too slowly to stay", "reacts too slowly to stay", "reacts too slowly to stay"], "optB88-vdW": ["reacts too slowly to stay", "reacts too slowly to stay", "reacts too slowly to stay"], "HSE06-D3(BJ)": ["reacts too slowly to stay", "reacts too slowly to stay", "reacts too slowly to stay"], "ωB97M-V": ["reacts too slowly to stay", "reacts too slowly to stay", "reacts too slowly to stay"]}}, "log10_of_the_precursor's_uptake_on_Ru(0001)_over_that_on_nitrided HfO₂": {"without the inhibitor": {"r²SCAN+rVV10": [20.6, 17.6, 15.5], "rev-vdW-DF2": [22.8, 19.3, 17.0], "optB88-vdW": [18.0, 15.5, 13.7], "spread": [4.8, 3.8, 3.3]}}, "at_250_C": {"the inhibitor": "By r²SCAN+rVV10, on Ru(0001) the inhibitor thins or decomposes, and on nitrided HfO₂ it reacts too slowly to stay. On Ru(0001) heat breaks up a better-held molecule of the layer in very roughly 10^-11 s (C₅H₁₄NSi* → CH₂* + C₄H₁₂NSi*, -0.7 eV), though its fragments may rejoin. What that leaves can differ from the calculated gap. On Ru(0001) H₂ removes a better-held molecule of the layer in about 10^-3 s (C₅H₁₄NSi* + H₂ → SiMe₃(NMe₂) + H*, +0.6 eV), which may only thin it, as it's crowded. What that leaves can differ from the calculated gap.", "without the inhibitor": "By r²SCAN+rVV10, on Ru(0001) the precursor binds by 3.2 eV and stays, and is assumed to be taken up at every collision, which is an upper limit, as any barrier on its way in is left out. On Ru(0001) its bound state already has a bond far longer than in the gas, and so is partly reacted. On nitrided HfO₂ the precursor is taken up by reacting (O–H* + Ru(EtCp)₂ → O–Ru(EtCp)* + EtCpH), at under 10^-10 s⁻¹. On nitrided HfO₂ part of that reaction's way has no calculated top, so the rate may be too high. Its calculated uptake is at least tenfold faster on Ru(0001) by all 3 methods."}}, "run_times": {"about": "Measured hours of all the calculations that this pair draws on, most of which other records share. A card is a GPU.", "programs": ["dft", "dft", "PET-MAD-S 1.6.0", "dft-python", "simple-dftd3 1.7"], "r²SCAN+rVV10": {"core_hours": 2533.81, "card_hours": 0.26}, "rev-vdW-DF2": {"core_hours": 196.33}, "optB88-vdW": {"core_hours": 184.06}, "HSE06-D3(BJ)": {"core_hours": 149.12, "card_hours": 0.01}, "ωB97M-V": {"core_hours": 522.01, "card_hours": 0.01}, "searches, and other runs": {"core_hours": 818.02, "card_hours": 0.32}}}